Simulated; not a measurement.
{"formula": "La5Ge3N9", "space_group": "Aea2", "property": "electric field gradients and quadrupole couplings", "method": {"name": "r²SCAN", "program": "dft", "known_error": "In our tests on 74 crystals, 83 quadrupole couplings of various elements lay typically 10% from the measured ones, and within 25% four times in five, though small ones can be far off."}, "notes": ["The gradients are for atoms at rest. Vzz is the tensor's principal value of largest size. A coupling is the size of eQVzz/h, for the isotope's tabulated quadrupole moment Q (Stone, IAEA, INDC(NDS)-0833, 2021). A site's number counts its element's sites in the structure's order.", "The remaining notes are on the crystal's structure and ground state.", "The gap in r²SCAN is typically 20 to 30% too narrow, by our tests."], "caution": "Some of these results are doubtful; see the notes after them.", "structure": {"cell": {"a": 16.454, "b": 11.774, "c": 10.812}, "sites": [["La", "4a", 0, 0, 0], ["La", "4a", 0, 0, 0.4128], ["La", "8b", 0.1111, 0.0003, 0.7046], ["La", "8b", 0.1258, 0.2384, 0.9346], ["La", "8b", 0.1298, 0.2431, 0.5056], ["La", "8b", 0.1613, 0.0138, 0.2094], ["Ge", "8b", 0.0156, 0.2597, 0.2093], ["Ge", "8b", 0.2268, 0.2711, 0.2153], ["Ge", "8b", 0.2483, 0.4651, 0.9622], ["N", "8b", 0.001, 0.1394, 0.5749], ["N", "8b", 0.0034, 0.3515, 0.349], ["N", "8b", 0.0511, 0.368, 0.7036], ["N", "8b", 0.1235, 0.2137, 0.1892], ["N", "8b", 0.1495, 0.0371, 0.4376], ["N", "8b", 0.15, 0.0318, 0.9639], ["N", "8b", 0.1998, 0.157, 0.693], ["N", "8b", 0.2344, 0.3965, 0.1146], ["N", "8b", 0.2451, 0.331, 0.3689]], "relaxed_in": "r²SCAN", "starting_structure": "a guess, made by putting other elements into another crystal's structure, and relaxing or resizing it with learned potentials"}, "values": {"sites": {"La1": {"Vzz_1e21_V_per_m2": 11.0, "asymmetry": 0.19, "isotope": "139La", "quadrupole_coupling_size_MHz": 55.0, "highest_NQR_line_MHz": 11.7}, "La2": {"Vzz_1e21_V_per_m2": 11.6, "asymmetry": 0.17, "isotope": "139La", "quadrupole_coupling_size_MHz": 57.5, "highest_NQR_line_MHz": 12.3}, "La3": {"Vzz_1e21_V_per_m2": -12.1, "asymmetry": 0.81, "isotope": "139La", "quadrupole_coupling_size_MHz": 60.4, "highest_NQR_line_MHz": 12.0}, "La4": {"Vzz_1e21_V_per_m2": -13.3, "asymmetry": 0.26, "isotope": "139La", "quadrupole_coupling_size_MHz": 66.4, "highest_NQR_line_MHz": 14.1}, "La5": {"Vzz_1e21_V_per_m2": -13.4, "asymmetry": 0.53, "isotope": "139La", "quadrupole_coupling_size_MHz": 66.6, "highest_NQR_line_MHz": 13.9}, "La6": {"Vzz_1e21_V_per_m2": 21.5, "asymmetry": 0.7, "isotope": "139La", "quadrupole_coupling_size_MHz": 107, "highest_NQR_line_MHz": 21.7}, "Ge1": {"Vzz_1e21_V_per_m2": -4.66, "asymmetry": 0.75, "isotope": "73Ge", "quadrupole_coupling_size_MHz": 22.1, "highest_NQR_line_MHz": 3.51}, "Ge2": {"Vzz_1e21_V_per_m2": -5.33, "asymmetry": 0.83, "isotope": "73Ge", "quadrupole_coupling_size_MHz": 25.3, "highest_NQR_line_MHz": 3.97}, "Ge3": {"Vzz_1e21_V_per_m2": -7.56, "asymmetry": 0.61, "isotope": "73Ge", "quadrupole_coupling_size_MHz": 35.8, "highest_NQR_line_MHz": 5.79}, "N1": {"Vzz_1e21_V_per_m2": 2.14, "asymmetry": 0.97, "isotope": "14N", "quadrupole_coupling_size_MHz": 1.06, "highest_NQR_line_MHz": 1.05}, "N2": {"Vzz_1e21_V_per_m2": 2.31, "asymmetry": 0.73, "Vzz_axis": "towards a neighbouring Ge", "isotope": "14N", "quadrupole_coupling_size_MHz": 1.14, "highest_NQR_line_MHz": 1.07}, "N3": {"Vzz_1e21_V_per_m2": 2.73, "asymmetry": 0.45, "Vzz_axis": "towards a neighbouring Ge", "isotope": "14N", "quadrupole_coupling_size_MHz": 1.35, "highest_NQR_line_MHz": 1.17}, "N4": {"Vzz_1e21_V_per_m2": 4.84, "asymmetry": 0.61, "Vzz_axis": "at 17° to its shortest bond (to Ge)", "isotope": "14N", "quadrupole_coupling_size_MHz": 2.39, "highest_NQR_line_MHz": 2.16}, "N5": {"Vzz_1e21_V_per_m2": 4.27, "asymmetry": 0.39, "Vzz_axis": "towards a neighbouring Ge", "isotope": "14N", "quadrupole_coupling_size_MHz": 2.11, "highest_NQR_line_MHz": 1.79}, "N6": {"Vzz_1e21_V_per_m2": 3.79, "asymmetry": 0.06, "Vzz_axis": "towards a neighbouring Ge", "isotope": "14N", "quadrupole_coupling_size_MHz": 1.87, "highest_NQR_line_MHz": 1.43}, "N7": {"Vzz_1e21_V_per_m2": 2.91, "asymmetry": 0.37, "Vzz_axis": "towards a neighbouring Ge", "isotope": "14N", "quadrupole_coupling_size_MHz": 1.44, "highest_NQR_line_MHz": 1.21}, "N8": {"Vzz_1e21_V_per_m2": 4.95, "asymmetry": 0.5, "Vzz_axis": "towards a neighbouring Ge", "isotope": "14N", "quadrupole_coupling_size_MHz": 2.45, "highest_NQR_line_MHz": 2.14}, "N9": {"Vzz_1e21_V_per_m2": 4.67, "asymmetry": 0.41, "Vzz_axis": "towards a neighbouring Ge", "isotope": "14N", "quadrupole_coupling_size_MHz": 2.31, "highest_NQR_line_MHz": 1.97}}}, "ground_state": {"method": "r²SCAN", "program": "dft", "energy_above_hull_meV_per_atom": 0, "magnetic_order": "none"}, "notes_on_the_results": {"notes": ["By Löwdin's projections, N4's p orbital along the axis of Vzz holds 1.31 electrons, and the two across it 1.52 each on average; N8's p orbital along the axis of Vzz holds 1.32 electrons, and the two across it 1.52 each on average; N9's p orbital along the axis of Vzz holds 1.32 electrons, and the two across it 1.52 each on average. These counts move charge from anions to cations, so they compare only between sites with like neighbours, and to about 0.03 electron. In our tests such counts followed large changes of a gradient, but not always those of about 10%.", "Where the asymmetry is near 1, Vzz's sign and axis say little."]}, "run_times": {"this_property": ["r²SCAN single point with electric field gradients (68 atoms, 48 k-points): 1.9 min on 16 vCPUs (Intel Xeon).", "r²SCAN single point (68 atoms, 48 k-points): 90 s on 16 vCPUs (AMD EPYC).", "Together these used 54 vCPU-minutes."]}}